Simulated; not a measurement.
{"formula": "Cd3BeTe4", "space_group": "I-42m", "property": "point defect", "of": {"defect": "F on Te's site"}, "method": {"name": "HSE06 supercell at one k-point, with the atoms held where r²SCAN+rVV10 left them after a search in PBEsol, and corrected for its size", "program": "VASP 6.6.1, with our DFT code for the band gap and the permittivities, and pydefect 0.10.1 for the correction"}, "notes": ["Charges from +1 to −3 were calculated, in a supercell of 48 atoms whose images lie 11.8 Å apart. There, at one mean-value k-point, away from Γ, VASP relaxed 20 defect structures with PBEsol, and then, with r²SCAN+rVV10, the best at each charge that the defect held. A relaxation stops, often at its first step in the second functional, once it is predicted to gain under 4 meV more in the first or 8 meV in the second, and that gain is counted. One that runs out of steps may have up to 50 meV left. The size correction (after Kumagai and Oba) uses a static permittivity of 10.1 to 10.4 by axis.", "Only the nearest neighbours are listed, so longer bonds may be left out.", "The remaining notes are on the crystal's structure and ground state.", "The gap in r²SCAN+rVV10 is typically 20 to 30% too narrow, by our tests.", "With spin–orbit coupling a gap in r²SCAN+rVV10 is usually too narrow, so it needn't be nearer the real one than the gap without."], "caution": "Some of these results are doubtful; see the notes after them.", "values": {"host_band_gap_eV": 2.07, "stable_charges": [1, -1], "transition_levels": [{"charges": "+1/-1", "above_valence_band_eV": 1.25, "below_conduction_band_eV": 0.82}]}, "structure": {"cell": {"a": 6.305, "c": 12.496}, "sites": [["Cd", "2a", 0, 0, 0], ["Cd", "4d", 0, 0.5, 0.25], ["Be", "2b", 0, 0, 0.5], ["Te", "8i", 0.2248, 0.2248, 0.3857]], "relaxed_in": "r²SCAN+rVV10", "starting_structure": "a calculated one from the Alexandria database"}, "ground_state": {"method": "r²SCAN+rVV10", "program": "our DFT code", "energy_above_hull_meV_per_atom": 15, "magnetic_order": "none"}, "notes_on_the_results": {"notes": ["VASP then ran HSE06 on four of the defect's structures and on the perfect cell, with the atoms held. Those are the states that were stable in r²SCAN or might become so, and the hybrid hasn't tested any other charge. The valence-band top is the perfect cell's highest level, moved by r²SCAN's step from its k-point to the true top, and the gap of 2.1 eV is HSE06's by our DFT code. These values leave out spin–orbit coupling, which narrows the ground state's gap by 0.27 eV.", "As the Fermi level rises through the gap, the defect's charge goes from +1 to −1. (+1/−1) lies 1.25 eV above the valence-band top and 0.82 eV below the conduction-band bottom. It takes more than one electron at once (negative U), and there the charge 0 lies 0.48 eV higher.", "Counting from the valence-band top, the study from r²SCAN+rVV10's energies, in the same gap, has (+1/−1) at 0.97 eV.", "At a charge of +1, it has 1 Be at 1.45 Å, where Te had 1 Be at 2.46 Å and 3 Cd at 2.81 to 2.84 Å (of which 3 Cd are now 3.41 to 3.68 Å away), and lies 0.7 Å off the site. At a charge of −1, it has 1 Be at 1.47 Å and 2 Cd at 2.74 to 2.86 Å, where Te had 1 Be at 2.46 Å and 3 Cd at 2.81 to 2.84 Å (of which 1 Cd is now 3.09 Å away), and lies 1.1 Å off the site, and 3 Cd atoms have moved 0.7 to 0.9 Å towards the defect's site.", "Not every starting structure settled in the search for a distortion that traps a hole at a charge of −1, so a lower state at a charge of 0 may have been missed."], "on_the_method": {"known_error": "Twenty donors' levels were 0.13 eV from measured ones on average, but the eight deeper than 0.1 eV were 0.3 off and the worst 1.2."}}, "run_times": {"this_property": ["Our DFT code, r²SCAN single point, 2 runs (8 atoms): 8 s (36 k-points) and 11 s (147 k-points) on 4 vCPUs (AMD EPYC).", "Our DFT code, r²SCAN single point with band energies, 2 runs (8 atoms, 36 k-points): 7 s (bands at 3 k-points) and 16 s (bands at 39 k-points) on 4 vCPUs (AMD EPYC).", "Our DFT code, HSE06 single point with band energies (8 atoms, 75 k-points, bands at 2 k-points): 69 s on 16 vCPUs (AMD EPYC).", "Our DFT code, r²SCAN single point with band energies (8 atoms, 75 k-points, bands at 4 k-points): 9 s on 4 vCPUs (AMD EPYC).", "Our DFT code, r²SCAN DFPT Γ-point phonons, permittivity and Born charges with their ground state (8 atoms, 75 k-points, 6×6×6 k-mesh for the density and further k-points of its own for the field's response): 51 s on 16 vCPUs (AMD EPYC).", "pydefect, finite-size charge corrections, 23 runs: 2 to 3 s each on 4 vCPUs (AMD EPYC), summing to 47 s.", "Its runs, timed or not, include those on the perfect crystal, and the semilocal search for the defect's structures."]}}